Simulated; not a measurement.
{"capacitor": "A film of wurtzite ZnO (0001), 8 cation planes thick, at the polar bulk's lattice, between C-ended TiC(111) electrodes", "model": "It's a periodic stack at 0 K, which starts as one domain with abrupt, coherent interfaces, though the search may move their outermost anions. One slab of the electrode joins the film's top to the next image's bottom, which shorts the capacitor. The cell's area is 9.0 Å², each plane has 1 of the film's cations, and the electrodes are strained onto it. Unless a change is named, the film starts stoichiometric, in whole bilayers. Polarisation is counted from the flat, layered form's, so it points to the metal-polar face.", "method": "Plane-wave PAW DFT in VASP 6.6.1 at 520 eV, with 14 irreducible k-points, Gaussian smearing of 0.15 eV and no spin. For each face the learned potential PET-MAD proposed structures, from a basin-hopping search of the registry and the outermost atoms' places, at one orientation of the electrode. Where it found several low ones, they were ranked by three DFT steps each, in a film of 6 cation planes whose middle was held as in the bulk. The whole stack's atoms and its third cell vector were then relaxed in r²SCAN+rVV10, with PET-MAD proposing the steps. Every other method is a single point on that structure. A barrier is the distance from the Fermi level to the film's band edge, extrapolated to its outermost cations along the straight line of the electrostatic potential at its middle's atoms, whose slope is the field. In a polar (001) fluorite that line is fitted with a tail from each face, which falls to 31% a plane, so its field is the one that the middle would have without the faces' distortions. r²SCAN+rVV10's edges are those of a crystal that repeats the film's middle, on a Γ-centred mesh and without spin–orbit coupling. Each other method's edges are those, moved by its difference from r²SCAN+rVV10 in the bulk. r²SCAN+rVV10, PBEsol, LDA and RPBE, whose gaps are too small, are each self-consistent in the whole stack. The values with HSE06's edges keep r²SCAN+rVV10's potential and Fermi level in the stack. The polarisation is the Berry phase of the crystal that repeats the middle, and the displacement field adds the electrons' response to the film's field, by PBEsol's optical permittivity. A layer's offset is null where it lacks a fifth or more of the bulk's anions. A contact is a pair within 1.2 times the sum of its covalent radii, and isn't a bond where anions lie between two metals.", "known_errors": "These ideal interfaces miss our marks against measured ones, which are rough, oxidised and full of defects. Our 52 barriers with HSE06's edges are a mean of 0.6 eV (28%) off, counting three that we couldn't calculate as wholly wrong, and their changes between electrodes 0.47 eV (94%), with 71% of signs right. In GaN the Fermi level always came out too near the valence band, by up to 1.2 eV. In our own tests, HSE06 in the whole stack differed from its edges alone by a mean of 0.15 eV, and by up to 0.7 (25%). An electrode twice as thick moved two stacks' barriers by up to 0.07 eV (3%), and Quantum ESPRESSO matched VASP's PBEsol barriers to a mean of 0.01 eV (under 1%). The barriers' changes on switching also miss our mark. Eight are a mean of 0.7 eV (130%) from measured ones, which is worse than guessing no change. SrRuO₃'s screening length on BaTiO₃ is 2.1 and 3.4 times two measured ones. An electrode twice as thick moved two stacks' changes by 0.05 eV (14 and 10%). Faces of nearly the same energy can have very different barriers, and the search can miss a lower one. Between HfO₂, Hf₀.₅Zr₀.₅O₂ and ZrO₂ on one electrode, beyond the usual shift between those films, 30% of the barriers differed by over 0.25 eV (14% of their mean), and the worst by 2.5 eV, which can reverse the change on switching. So such a difference may come from the face that was found, and not from the film or electrode.", "numerical_checks": "The relaxation took 5 DFT points, and left a largest force of 0.021 eV/Å. A single point with spin ended with no moment over 0.05 µB. A finer k-mesh moves PBEsol's barriers by up to 0.194 eV (27.4% of its gap), and the voltage across the film from 0.804 to 1.045 V (by 30%).", "doubts": ["The electrode is strained by up to 5.7%.", "Some of these results are doubtful; see the notes after them."], "the_film's_bulk": {"lattice": "stress-free", "atoms_in_its_cell": 4, "that_cell's_r²SCAN+rVV10_edges_A": [3.227, 3.227, 5.199], "angles_deg": [90.0, 90.0, 120.0], "gaps_eV": {"r²SCAN+rVV10": 1.19, "PBEsol": 0.71, "LDA": 0.76, "RPBE": 0.91, "HSE06": 2.55}, "the_polar_phase's_r²SCAN+rVV10_polarisation_across_the_film_uC_per_cm2": 85.2, "its_PBEsol_optical_permittivity": 4.97}, "the_electrodes": {"crystal": "rock-salt TiC", "face": "C-ended TiC(111)", "r²SCAN+rVV10_bulk_a_b_c_A": [4.319, 4.319, 4.319], "principal_strains_to_fit_the_film_percent": [5.7, 5.7], "atomic_planes": 7, "atoms_in_its_first_plane": {"C": 1}}, "on_switching": {"about": "The downward state is the upward one inverted. Each polarity has its own lowest interfaces, so these include any change in their bonding or registry, which a real electrode may not follow. The effective screening length is ε₀ times the barrier's change over the displacement field's, and is negative where that bonding outweighs the imperfect screening.", "either_electrode": {"electron_barrier_with_the_polarisation_pointing_away_less_towards_it_eV": {"r²SCAN+rVV10": -0.86, "PBEsol": -0.8, "LDA": -0.8, "RPBE": -0.82, "the_methods_agree_in_sign": "yes", "PBEsol_on_a_finer_k-mesh": -1.04}, "r²SCAN+rVV10_effective_screening_length_A": -0.043}}, "polarised_upwards": {"outcome": "It stays polar, with 103% of the bulk's polarisation across its middle.", "between_the_outermost_cation_planes_A": 18.26, "barriers_at_the_bottom_and_top_eV": {"HSE06's edges on r²SCAN+rVV10's line-up": {"for_electrons": [-0.76, 0.1], "for_holes": [3.31, 2.45]}, "r²SCAN+rVV10": {"for_electrons": [-1.2, -0.34], "for_holes": [2.39, 1.53]}, "PBEsol": {"for_electrons": [-1.32, -0.52], "for_holes": [2.03, 1.23]}, "LDA": {"for_electrons": [-1.29, -0.5], "for_holes": [2.05, 1.25]}, "RPBE": {"for_electrons": [-1.24, -0.42], "for_holes": [2.15, 1.34]}, "PBEsol_on_a_finer_k-mesh": {"for_electrons": [-1.37, -0.33], "for_holes": [2.08, 1.04]}}, "upward_field_in_the_film_MV_per_cm": {"r²SCAN+rVV10": 4.7, "PBEsol": 4.4, "LDA": 4.4, "RPBE": 4.5}, "r²SCAN+rVV10_in_the_middle": {"upward_polarisation_of_its_structure_at_no_field_uC_per_cm2": 87.4, "upward_displacement_field_uC_per_cm2": 89.5, "strain_across_the_film_percent": 0.1}, "r²SCAN+rVV10_cation_planes_from_the_bottom": {"height_A": [0.0, 2.62, 5.23, 7.83, 10.42, 13.02, 15.62, 18.26], "cations'_offset_above_their_layer's_anions_A": [0.72, 0.69, 0.66, 0.64, 0.63, 0.63, 0.63, 0.67], "that_offset_in_the_bulk_A": [0.63, 0.63, 0.63, 0.63, 0.63, 0.63, 0.63, 0.63], "states_at_the_Fermi_level_per_eV_and_cation": [0.0073, 0.00087, 0.00036, 0.00027, 0.00026, 0.00023, 0.00088, 0.0083], "cations'_mean_Bader_charge_e": [1.24, 1.24, 1.25, 1.26, 1.26, 1.27, 1.27, 1.21]}, "r²SCAN+rVV10_interfaces": {"bottom": {"outermost_cations_to_the_electrode's_first_plane_A": 3.43, "that_plane's_buckling_A": 0.0, "outermost_non-metals'_heights_beyond_those_cations_A": {"O": [0.72]}, "contacts_from_the_film_to_the_electrode": [{"pair": "O–Ti", "per_nm2": 11.1, "shortest_and_mean_A": [1.97, 1.97]}, {"pair": "Zn–Ti", "per_nm2": 33.3, "shortest_and_mean_A": [3.25, 3.27]}], "Bader_charge_of_the_electrode's_nearer_half_e_per_nm2": 3.84, "outermost_non-metals'_mean_Bader_charges_e": {"O": -1.31}, "search": "Of 192 structures relaxed on PET-MAD, no other was distinct and low enough to try in DFT."}, "top": {"outermost_cations_to_the_electrode's_first_plane_A": 2.03, "that_plane's_buckling_A": 0.0, "outermost_non-metals'_heights_beyond_those_cations_A": {"O": [-0.67]}, "contacts_from_the_film_to_the_electrode": [{"pair": "Zn–C", "per_nm2": 11.1, "shortest_and_mean_A": [2.03, 2.03]}, {"pair": "Zn–Ti", "per_nm2": 33.3, "shortest_and_mean_A": [3.19, 3.22]}], "Bader_charge_of_the_electrode's_nearer_half_e_per_nm2": -1.95, "outermost_non-metals'_mean_Bader_charges_e": {"O": -1.27}, "search": "PET-MAD relaxed 192 structures, and DFT tried 2. In J/m² over the chosen one they had 0.00, 0.22 in r²SCAN+rVV10, roughly, and 0.00, 0.18 on PET-MAD."}}, "r²SCAN+rVV10_structure": {"formula": "Zn8O8C4Ti3", "cell_A": [[3.227, 0.0, 0.0], [-1.614, 2.795, 0.0], [-0.61, -0.345, 28.799]], "atoms_x_y_z_A": "C 0.69 0.39 -4.45; C 1.50 2.73 -3.43; Ti -0.05 1.84 -2.69; O 0.02 1.89 -0.72; Zn 0.02 0.02 0.00; O 0.04 0.03 1.93; Zn 1.66 0.96 2.62; O 1.65 0.95 4.57; Zn 0.03 0.02 5.23; O 0.03 0.02 7.18; Zn 1.64 0.95 7.83; O 1.64 0.95 9.79; Zn 0.02 0.01 10.42; O 0.03 0.02 12.39; Zn 1.64 0.95 13.02; O 1.64 0.96 14.99; Zn 0.03 0.02 15.62; O 0.03 0.03 17.59; Zn 1.65 0.96 18.26; C 1.68 0.98 20.29; Ti 0.07 0.05 20.89; C 1.68 0.98 21.88; Ti 0.06 1.91 23.22"}}, "notes_on_the_results": {"doubts": ["In this stack, the bottom electrode's plane 2, counted from the film, slid over the next by 1.0 Å, out of its crystal's stacking.", "In this stack, the top electrode's plane 1, counted from the film, slid over the next by 1.9 Å, out of its crystal's stacking.", "In this stack, a finer k-mesh moves PBEsol's barriers by up to 0.194 eV (27.4% of its gap), and the voltage across the film from 0.804 to 1.045 V (by 30%).", "In this stack, in r²SCAN+rVV10 a band edge at a face is within 0.3 eV of the Fermi level or past it, so carriers may spill into the film and screen it more than they would with the true gap."]}, "run_times": ["r²SCAN+rVV10 relaxation of the film's bulk crystal in VASP (4 atoms): 208 s on 32 vCPUs (AMD EPYC).", "r²SCAN+rVV10, PBEsol, LDA, RPBE, TASK band edges of the film's bulk crystal in VASP (4 atoms): 60 s on 32 vCPUs (AMD EPYC).", "HSE06 band edges of the film's bulk crystal in VASP (4 atoms): 144 s on 32 vCPUs (AMD EPYC).", "r²SCAN+rVV10 Berry phases and PBEsol optical permittivity of the film's bulk crystal in VASP (4 atoms): 251 s on 32 vCPUs (AMD EPYC).", "r²SCAN+rVV10 relaxation of an electrode's bulk crystal in VASP (8 atoms): 642 s on 16 vCPUs (AMD EPYC).", "search for an interface's structure with the learned potential PET-MAD, 2 runs (15 atoms): 65 to 93 s each on 32 vCPUs (AMD EPYC, Intel Xeon).", "first relaxation of a capacitor with the learned potential PET-MAD, 3 runs (19 to 23 atoms): 11 to 13 s each on 8 vCPUs (AMD EPYC).", "r²SCAN+rVV10 relaxation of a capacitor in VASP, with steps from PET-MAD, 3 runs (19 to 23 atoms): 385 to 636 s each on 32 vCPUs (AMD EPYC, Intel Xeon).", "r²SCAN+rVV10 single point of a capacitor in VASP, with Bader charges by critic2 (23 atoms): 159 s on 32 vCPUs (AMD EPYC).", "PBEsol, LDA, RPBE single points of a capacitor in VASP (23 atoms): 125 s on 32 vCPUs (AMD EPYC).", "PBEsol single point of a capacitor in VASP (23 atoms): 169 s on 32 vCPUs (AMD EPYC).", "r²SCAN+rVV10 single point of a capacitor with spin in VASP (23 atoms): 395 s on 32 vCPUs (AMD EPYC).", "r²SCAN+rVV10 band edges and Berry phase of a crystal that repeats the film's middle in VASP (4 atoms): 45 s on 32 vCPUs (AMD EPYC)."]}